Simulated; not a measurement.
{"formula": "Pd7Ag4Au", "space_group": "P-1", "property": "plasma frequency and Fermi velocity", "method": {"name": "r²SCAN", "program": "The DFT code and BoltzTraP2 26.3.1", "known_error": "In our tests on 28 metals, its plasma frequencies missed the measured ones by 13% in the median and were mostly too high, most of all in the magnets Fe and FeSn, at 1.7 and 2.6 times the measured."}, "notes": ["The sums over the Fermi surface are at 300 K, without spin–orbit coupling. The plasma frequency is Drude's, unscreened. All electrons are taken to have one mean free path λ, which isn't calculated. Correlations that make electrons heavier are left out."], "caution": "Some of these results are doubtful; see the notes after them.", "structure": {"cell": {"a": 4.88, "b": 5.616, "c": 7.136, "alpha": 90.1, "beta": 103.1, "gamma": 90.06}, "sites": [["Pd", "1a", 0, 0, 0], ["Pd", "2i", 0.2177, 0.5001, 0.6666], ["Pd", "2i", 0.2785, 0.2545, 0.3324], ["Pd", "2i", 0.4982, 0.25, 0.0028], ["Ag", "2i", 0.2223, 0.9992, 0.6691], ["Ag", "2i", 0.2832, 0.7506, 0.3346], ["Au", "1c", 0, 0.5, 0]], "relaxed_in": "r²SCAN", "starting_structure": "a calculated one from the Alexandria database"}, "values": {"plasma_frequency_eV": 3.57, "rms_fermi_velocity_1e5_m_per_s": 3.37, "resistivity_times_mean_free_path_1e-16_ohm_m2": 16.1, "lowest_plasma_frequency_eV": 3.15, "highest_plasma_frequency_eV": 4.06, "resistivity_times_mean_free_path_along_best_axis_1e-16_ohm_m2": 14.3, "resistivity_times_mean_free_path_along_worst_axis_1e-16_ohm_m2": 18.7}, "ground_state": {"method": "r²SCAN", "program": "dft", "energy_above_hull_meV_per_atom": 16, "magnetic_order": "none"}, "notes_on_the_results": {"notes": ["The plasma frequency is 4.06 eV at 14° from b, 3.45 at 15° from the normal to the ab plane and 3.15 at 7° from the normal to the bc plane, with a root mean square of 3.57. On their own k-mesh, these sums have 0.68 states per eV and atom at the Fermi level.", "The resistivity times λ is 14.3 × 10⁻¹⁶ Ω m² at 5° from the normal to the ac plane, 15.9 at 2° from c and 18.7 at 5° from the normal to the bc plane, with a harmonic mean of 16.1.", "A check of the slopes at some points suggests that the interpolation makes the plasma frequency about 4% too low."]}, "run_times": {"this_property": ["r²SCAN single point with band energies, 32 runs (12 atoms, 240 k-points): from 19 s (bands at 488 k-points) to 81 s (bands at 716 k-points) on 16 vCPUs, summing to 22 min.", "BoltzTraP2, band interpolation and Boltzmann transport, 3 runs (12 atoms, 11 bands): from 10 s (201 irreducible k-points) to 20 s (1,464 irreducible k-points) on 4 vCPUs (Intel Xeon), summing to 45 s.", "BoltzTraP2, band interpolation and Boltzmann transport, 2 runs (12 atoms, 11 bands): 48 s (4,202 irreducible k-points) and 7.0 min (12,182 irreducible k-points) on 32 vCPUs (Intel Xeon).", "Together these used 10 vCPU-hours."]}}